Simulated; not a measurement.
{"formula": "La2Ni4GeP3", "space_group": "P4mm", "property": "relaxed structure and formation energy", "method": {"name": "r²SCAN", "program": "dft", "known_error": "On compounds other than oxides and halides in our tests, it missed measured formation enthalpies by 0.06 eV per atom and volumes by 1.6% on average. Its competing phases and elements may have used any of our builds. Put on one zero, their energies agreed within 0.13 meV per atom in nine of ten, but about one magnetic run in fifty ended in another state."}, "notes": ["A learned potential took the relaxation's first steps, and DFT finished it. No distortion of lower symmetry was looked for, except any that an order of spins or orbitals brings, so the crystal may be unstable against one.", "The hull is built from a list of measured and predicted phases of these elements, in the same method. Most of those were relaxed by a learned potential and then loosely by DFT, which in a few left the potential's cell as it was.", "In our tests the cohesive energies of 22 transition metals missed by 0.4 eV per atom on average, and a compound carries its elements' errors in proportion.", "The states at the Fermi level are averaged over about 0.1 eV.", "A label such as La1 counts that element's sites, in the structure's order.", "Our list of phases has no other structure of this formula, so none was compared.", "The relaxed crystal is itself among the listed phases, one from the Materials Project."], "structure": {"cell": {"a": 4.034, "c": 9.778}, "sites": [["La", "1a", 0, 0, 0], ["La", "1b", 0.5, 0.5, 0.4888], ["Ni", "2c", 0.5, 0, 0.2436], ["Ni", "2c", 0.5, 0, 0.7542], ["Ge", "1a", 0, 0, 0.6273], ["P", "1a", 0, 0, 0.3595], ["P", "1b", 0.5, 0.5, 0.1332], ["P", "1b", 0.5, 0.5, 0.8579]], "relaxed_in": "r²SCAN", "before_relaxation": {"source": "a calculated one from the Materials Project", "space_group": "P4mm", "cell": {"a": 4.027, "c": 9.825}, "sites": [["La", "1a", 0, 0, 0], ["La", "1b", 0.5, 0.5, 0.488], ["Ni", "2c", 0.5, 0, 0.2425], ["Ni", "2c", 0.5, 0, 0.7563], ["Ge", "1a", 0, 0, 0.6245], ["P", "1a", 0, 0, 0.3619], ["P", "1b", 0.5, 0.5, 0.1279], ["P", "1b", 0.5, 0.5, 0.8655]]}}, "values": {"formation_energy_eV_per_atom": -0.976, "energy_above_hull_meV_per_atom": 34, "cohesive_energy_eV_per_atom": 5.03, "band_gap_eV": 0.0, "states_at_fermi_level_per_eV_per_atom": 0.46, "unenhanced_sommerfeld_coefficient_mJ_per_K2_per_mol_of_atoms": 1.08, "density_g_per_cm3": 7.08, "volume_Å3_per_atom": 15.91, "magnetic_order": "none", "dimensions_of_bonding": 3, "is_polar": true, "nearest_neighbours_Å": {"Ni–P": 2.26, "Ni–Ge": 2.37, "La–Ni": 3.12, "La–P": 3.12}, "neighbours": {"La1": "8 Ni (4 at 3.12 and 4 at 3.14 Å), 9 P (4 at 3.14, 4 at 3.17 and 1 at 3.52 Å), 1 Ge at 3.64 Å and 4 La at 4.03 Å", "La2": "5 P (4 at 3.12 and 1 at 3.48 Å), 8 Ni (4 at 3.13 and 4 at 3.29 Å), 4 Ge at 3.16 Å and 4 La at 4.03 Å [1 more P at 3.61 Å]", "Ni1": "4 P (2 at 2.29 and 2 at 2.31 Å), 4 Ni at 2.85 Å and 4 La (2 at 3.12 and 2 at 3.13 Å) [NiP₄ tetrahedron, angles 103 to 124°]", "Ni2": "2 P at 2.26 Å, 2 Ge at 2.37 Å, 4 Ni at 2.85 Å and 4 La (2 at 3.14 and 2 at 3.29 Å)", "Ge": "4 Ni at 2.37 Å, 1 P at 2.62 Å and 4 La at 3.16 Å [1 more La at 3.64 Å]", "P1": "4 Ni at 2.31 Å, 1 Ge at 2.62 Å and 4 La at 3.12 Å", "P2": "4 Ni at 2.29 Å, 1 P at 2.69 Å and 4 La at 3.14 Å", "P3": "4 Ni at 2.26 Å, 1 P at 2.69 Å and 4 La at 3.17 Å"}, "lowest_mixture_of_other_formulas": [{"formula": "LaNi5P3", "space_group": "Cmcm", "share_of_atoms": 0.45, "formation_energy_eV_per_atom": -0.864, "structure_is_from": "the Materials Project"}, {"formula": "LaNi2GeP", "space_group": "P4/nmm", "share_of_atoms": 0.25, "formation_energy_eV_per_atom": -0.923, "structure_is_from": "OQMD"}, {"formula": "LaP", "space_group": "Fm-3m", "share_of_atoms": 0.2, "formation_energy_eV_per_atom": -1.823, "structure_is_from": "the Materials Project"}, {"formula": "NiGe", "space_group": "Pnma", "share_of_atoms": 0.1, "formation_energy_eV_per_atom": -0.263, "structure_is_from": "the Materials Project"}], "energy_above_that_mixture_meV_per_atom": 34}, "notes_on_the_results": {"notes": ["Through its 9 P, La1 shares faces with 4 La and 4 Ni, edges with 8 La and 4 Ni, and corners with 16 Ni. Through its 5 P, La2 shares faces with 4 Ni, edges with 8 La, and corners with 4 La (La–P–La 132°) and 8 Ni. Through its 4 P, Ni1 shares faces with 4 La, edges with 4 Ni, and corners with 8 La and 4 Ni (Ni–P–Ni 121 to 124°). Through its 2 P, Ni2 shares edges with 2 La, and corners with 4 La and 6 Ni (Ni–P–Ni 78 to 127°). That count leaves out Ge.", "The formation energy is relative to double hcp La, ferromagnetic fcc Ni, diamond Ge and black P (measured enthalpies usually start from red P or else from white P, which lies higher).", "No lower state came from starting with parallel or opposed spins."]}, "run_times": {"relaxation_and_ground_state": ["r²SCAN single point, 11 runs (10 atoms): from 11 s (64 k-points, spin-polarised) to 61 s (196 k-points, spin-polarised, light settings) on 4 vCPUs, summing to 4.8 min.", "r²SCAN relaxation (10 atoms, 256 k-points, 5 steps): 34 s on 4 vCPUs (Intel Xeon 6975P-C).", "r²SCAN single point with band energies (10 atoms, 294 k-points, bands at 148 k-points): 43 s on 4 vCPUs (Intel Xeon 6975P-C).", "Together these used 24 vCPU-minutes."]}}